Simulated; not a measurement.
{"formula": "La2FeIrSi4", "space_group": "Amm2", "property": "electric field gradients and quadrupole couplings", "method": {"name": "r²SCAN", "program": "dft", "known_error": "These runs use the DFT code's usual PAW data, as the ground state did."}, "notes": ["The gradients are for atoms at rest. Vzz is the tensor's principal value of largest size. A coupling is the size of eQVzz/h, for the isotope's tabulated quadrupole moment Q (Stone, IAEA, INDC(NDS)-0833, 2021). A site's number counts its element's sites in the structure's order.", "Spin–orbit coupling is left out, which can move the gradients at and beside Ir. In our tests it moved some heavy elements' by next to nothing, and Bi's in Bi₂Se₃ by over half.", "The gradients are those of the magnetic state, whose order, uneven filling of the orbitals or slight distortion can give a site a gradient or an asymmetry that the structure's symmetry forbids. Where it makes a site's atoms differ, the largest is given. An NQR line leaves out the hyperfine field of that order, which would split it.", "The remaining notes are on the crystal's structure and ground state.", "r²SCAN puts the magnetic metals Cr, Fe and Co too low in energy beside many of their compounds, so one that has been made can seem unstable, most of all where that element is among its competing phases."], "caution": "Some of these results are doubtful; see the notes after them.", "values": {"sites": {"La1": {"Vzz_1e21_V_per_m2": 3.92, "asymmetry": 0.86, "isotope": "139La", "quadrupole_coupling_size_MHz": 19.5, "highest_NQR_line_MHz": 3.85}, "La2": {"Vzz_1e21_V_per_m2": 3.89, "asymmetry": 0.87, "isotope": "139La", "quadrupole_coupling_size_MHz": 19.4, "highest_NQR_line_MHz": 3.81}, "Fe": {"Vzz_1e21_V_per_m2": -1.96, "asymmetry": 0.36}, "Ir": {"Vzz_1e21_V_per_m2": 1.84, "asymmetry": 0.71, "Vzz_axis": "along a", "isotope": "191Ir", "quadrupole_coupling_size_MHz": 36.4, "highest_NQR_line_MHz": 19.6}, "Si1": {"Vzz_1e21_V_per_m2": -3.51, "asymmetry": 0.29}, "Si2": {"Vzz_1e21_V_per_m2": 3.86, "asymmetry": 0.27}, "Si3": {"Vzz_1e21_V_per_m2": 3.9, "asymmetry": 0.17}, "Si4": {"Vzz_1e21_V_per_m2": -3.95, "asymmetry": 0.22}}}, "structure": {"cell": {"a": 4.078, "b": 4.237, "c": 17.31}, "sites": [["La", "2a", 0, 0, 0], ["La", "2b", 0.5, 0, 0.2067], ["Fe", "2a", 0, 0, 0.3521], ["Ir", "2b", 0.5, 0, 0.8535], ["Si", "2a", 0, 0, 0.6395], ["Si", "2a", 0, 0, 0.786], ["Si", "2b", 0.5, 0, 0.4184], ["Si", "2b", 0.5, 0, 0.5652]], "relaxed_in": "r²SCAN", "starting_structure": "a calculated one from the Open Quantum Materials Database"}, "ground_state": {"method": "r²SCAN", "program": "dft", "energy_above_hull_meV_per_atom": 30, "magnetic_order": "antiferromagnetic"}, "notes_on_the_results": {"notes": ["By Löwdin's projections in the DFT code, Ir's d orbitals hold 8.10 electrons, and dxy + dx²−y² − (dxz + dyz)/2 − dz² is +0.05, with z along the axis of Vzz. These counts move charge from anions to cations, so they compare only between sites with like neighbours, and to about 0.03 electron. A positive imbalance makes Vzz more positive, but uneven p orbitals, which aren't counted, often outweigh it.", "The gradient at Ir is less sure than the known error says.", "At La1, La2, Fe, Si1, Si2, Si3 and Si4, a coarser mesh of k-points may change the gradient by up to a quarter, or by 0.04 × 10²¹ V/m² where it is small.", "Where the asymmetry is near 1, Vzz's sign and axis say little.", "The remaining notes are on the crystal's structure and ground state.", "Only some starts reach its moments, and DFT often gives such a metal moments that the real one lacks, so this one's may not be real."]}, "run_times": {"this_property": ["r²SCAN single point with electric field gradients (16 atoms, 600 k-points, spin-polarised): 4.9 min on 16 vCPUs (Intel Xeon).", "r²SCAN single point with electric field gradients on a coarser k-mesh as a check (16 atoms, 288 k-points, spin-polarised): 9.5 min on 4 vCPUs (Intel Xeon).", "r²SCAN single point (16 atoms, 288 k-points, spin-polarised): 2.0 min on 16 vCPUs (AMD EPYC).", "Together these used 2.5 vCPU-hours."]}}